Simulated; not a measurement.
{"formula": "SnSO4", "space_group": "P-1", "property": "Bader charges", "method": {"name": "r²SCAN+rVV10, with Bader's analysis of the density", "program": "our DFT code", "known_error": "In our tests on over 100 crystals, our DFT code's and VASP's mean charges of an element differed by 0.01 e in the median, and by about 0.3 e at most, in perchlorates, where our DFT code's match a calculation with all the electrons."}, "notes": ["A Bader charge is not an oxidation state: in a salt it's usually smaller, and in an alloy it also counts how the atoms share the space.", "Our own script averages the atoms' charges, and gives any maximum of the density on a bond between two like atoms of a non-metal or metalloid to those atoms.", "The values leave out spin–orbit coupling.", "The remaining notes are on the crystal's structure and ground state.", "The gap in r²SCAN+rVV10 is typically 20 to 30% too narrow, by our tests."], "values": {"mean_charges_e": {"Sn": 1.59, "S": 4.08, "O": -1.42}, "mean_basin_volumes_Å3": {"Sn": 21.3, "S": 3.5, "O": 14.8}}, "structure": {"cell": {"a": 4.79, "b": 4.966, "c": 7.246, "alpha": 96.71, "beta": 100.67, "gamma": 88.03}, "sites": [["Sn", "2i", 0.2298, 0.6949, 0.6991], ["S", "2i", 0.257, 0.8122, 0.191], ["O", "2i", 0.0346, 0.1766, 0.7708], ["O", "2i", 0.2642, 0.6764, 0.9999], ["O", "2i", 0.359, 0.0962, 0.2096], ["O", "2i", 0.4431, 0.6576, 0.3305]], "relaxed_in": "r²SCAN+rVV10", "starting_structure": "a calculated one from the Materials Project"}, "ground_state": {"method": "r²SCAN+rVV10", "program": "our DFT code", "energy_above_hull_meV_per_atom": 72, "magnetic_order": "none"}, "notes_on_the_results": {"notes": ["The remaining notes are on the crystal's structure and ground state.", "The crystal's relaxation began in space group P-1 with 24 atoms in the primitive cell, and ended within 0.03 Å of a smaller cell in that group.", "Another structure of this formula, a measured one (COD 2106908) in space group Pnma, lies 18 meV per atom below the crystal."]}, "run_times": {"this_property": ["Our DFT code, r²SCAN+rVV10 single point with Bader charges (12 atoms, 240 k-points): 10 s on 16 vCPUs (AMD EPYC)."]}}